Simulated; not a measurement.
{"molecule": "ZrH(vinyl)3", "what": "The cross section and rate for the ionisation of hydridotrivinylzirconium by electrons, with its polarisability, in the gas", "formula": "C6H10Zr", "ligands": {"vinyl": "vinyl"}, "about": "Each species is calculated as one molecule in vacuum, in its lowest form found. Molecules are chosen to fill series, and some have never been made.", "note": "ZrH(vinyl)3 has 3 further Zr–C contacts at a bonding distance (2.54 Å) and 3 further Zr–H contacts at a bonding distance (2.25 Å).", "series": ["The ions of MH(vinyl)3, in the gas", "The ions of ZrHX3, in the gas", "The ions of ZrH₄₋ₙ(vinyl)ₙ, in the gas"], "method": {"structure": "The lowest form found of the neutral, a singlet, from starts that the learned potential OrbMol-v2 proposed. It was relaxed in ωB97X-D3(BJ), in PySCF.", "cross_section": "The binary-encounter-Bethe (BEB) model of Kim and Rudd (Phys. Rev. A 50, 3954), a formula with no fitted constant, on the binding and kinetic energies of Hartree–Fock orbitals from PySCF 2.15.1. Those are in def2-TZVP. The level with the largest share (79%) of the orbital that ωB97X-D3(BJ)'s ion lacks is moved to ωB97M-V's vertical ionisation energy, as is any that lies above that, and the others keep Hartree–Fock's energies, which are often too deep. The rates depend strongly on those levels, so they're rougher than the peak. It's the total over all the ions that a collision gives, but leaves out excitation followed by autoionisation. Orbitals of like energies are listed together. Atoms beyond Ne have that basis uncontracted, and SBKJC core potentials, after Huo and Kim (Chem. Phys. Lett. 319, 576). Ionisation from those cores is left out.", "on_G₀W₀'s_levels": "The same sum, on ωB97X-D3(BJ)'s orbitals in that basis, with their binding energies from PySCF's G₀W₀ (density-fitted, by analytic continuation), and with no level moved. Each estimates a band of the photoelectron spectrum, without spin–orbit coupling, though beyond about 20 eV a real band often breaks up into satellites. Levels that DFT puts deeper than 40 eV only keep DFT's energies, and are marked so. A level's make-up is Löwdin's, in the free atoms' orbitals.", "dipole_and_polarisability": "ωB97M-V without its VV10 term, in PySCF, with all electrons in x2c-TZVPPall and diffuse functions. The polarisability is the electronic part alone, from the dipole in small static fields."}, "checks_against_measurements": ["On 1 measured peak cross section of a transition metal's compound, BEB on Hartree–Fock's levels is off by 0.30 Å² (2.0%), but that is too few to judge. BEB on G₀W₀'s levels is off by 9.7%.", "The rates, and the cross sections away from the peak, aren't checked.", "On 23 measured first photoelectron bands of transition metals' compounds (mostly closed shells), G₀W₀ is off by a mean of 0.25 eV (2.6%) and at most 0.7 eV, which passes the limit of 5% that was set beforehand. Their deeper levels aren't checked.", "On 16 measured polarisabilities (of hydrides, halides, three metallocenes and OsO4), ωB97M-V is off by a mean of 0.31 Å³ (3.6%), which passes the limit of 6% that was set beforehand, as do its trends. It had no case like this one, so this counts as unchecked."], "vertical_ionisation_energy_eV": {"ωB97M-V": 9.17, "PBE0-D3(BJ)": 8.78, "r²SCAN-D4": 8.49, "B2GP-PLYP-D3(BJ)": 8.99, "CCSD(T)": 9.13}, "Hartree–Fock_orbitals_[binding_eV,kinetic_eV,electrons]": [[10.2, 26.7, 2], [10.3, 27.6, 2, "moved to the ionisation energy"], [10.6, 24.4, 2], [10.9, 34.1, 4], [11.0, 24.6, 4], [15.2, 31.5, 4], [15.8, 29.9, 2], [17.4, 27.5, 6], [21.0, 33.1, 6], [28.1, 41.2, 6], [41.2, 40.4, 6], [68.5, 27.7, 2], [305.6, 435.9, 12]], "BEB_cross_section_Å²": {"10 eV": 0.148, "12 eV": 1.44, "15 eV": 4.06, "20 eV": 8.26, "30 eV": 14.2, "50 eV": 18.8, "70 eV": 19.6, "100 eV": 18.9, "200 eV": 14.7, "500 eV": 8.56, "1000 eV": 5.17}, "its_peak": {"eV": 70, "Å²": 19.6}, "BEB_rate_coefficient_for_Maxwellian_electrons_m³_per_s": {"kT = 2 eV": {"value": 7e-16, "with_the_methods'_highest_and_lowest_ionisation_energies": [7e-16, 8.2e-16]}, "kT = 3 eV": {"value": 5.2e-15, "with_the_methods'_highest_and_lowest_ionisation_energies": [5.2e-15, 5.8e-15]}, "kT = 5 eV": {"value": 3.1e-14, "with_the_methods'_highest_and_lowest_ionisation_energies": [3.1e-14, 3.3e-14]}, "kT = 10 eV": {"value": 1.5e-13, "with_the_methods'_highest_and_lowest_ionisation_energies": [1.5e-13, 1.5e-13]}}, "on_G₀W₀'s_levels": {"G₀W₀_levels_[binding_eV,kinetic_eV,electrons,make-up]": [[9.4, 30.1, 2, "56% C 2p, 23% H 1s"], [9.6, 23.3, 2, "54% H 1s, 21% C 2p"], [9.7, 35.3, 4, "54% C 2p, 30% Zr 4d"], [10.1, 28.7, 2, "98% C 2p"], [10.9, 26.2, 4, "88% C 2p"], [14.0, 32.1, 4, "59% C 2p, 35% H 1s"], [14.3, 30.3, 2, "55% C 2p, 32% H 1s"], [15.9, 28.1, 6, "65% C 2p, 27% H 1s"], [18.8, 34.0, 6, "32% C 2p, 32% H 1s"], [24.1, 41.9, 6, "63% C 2s"], [36.2, 40.3, 6, "96% Zr 4p"], [60.2, 27.8, 2, "94% Zr 4s", "DFT's"], [279.7, 435.5, 12, "99% C 1s", "DFT's"]], "BEB_cross_section_Å²": {"10 eV": 0.247, "12 eV": 2.02, "15 eV": 4.95, "20 eV": 9.83, "30 eV": 16.4, "50 eV": 21.3, "70 eV": 22.0, "100 eV": 21.0, "200 eV": 16.3, "500 eV": 9.41, "1000 eV": 5.67}, "its_peak": {"eV": 68, "Å²": 22.0}, "BEB_rate_coefficient_for_Maxwellian_electrons_m³_per_s": {"kT = 2 eV": 9.1e-16, "kT = 3 eV": 6.5e-15, "kT = 5 eV": 3.7e-14, "kT = 10 eV": 1.7e-13}, "agreement": "Its first level, at 9.36 eV, is 2% above ωB97M-V's vertical ionisation energy. Its peak is 12% above that on Hartree–Fock's levels, and its rate at kT = 3 eV is 25% above theirs."}, "in_ωB97M-V": {"dipole_moment_D": 0.16, "mean_polarisability_Å³": 17.4}, "atoms_in_ωB97X-D3(BJ)_Å": "Zr 0.000 0.000 0.000; H 1.471 0.677 -0.975; C 1.510 -1.997 0.399; C 0.270 -1.960 0.902; H 2.257 -2.795 0.498; H 1.919 -1.147 -0.215; H -0.128 -2.785 1.499; C 0.312 2.077 1.419; C -0.657 1.195 1.694; H 1.016 1.925 0.555; H 0.549 3.008 1.952; H -1.340 1.340 2.535; C -1.228 0.197 -2.209; C -1.848 -0.263 -1.115; H -0.147 0.509 -2.183; H -1.644 0.331 -3.216; H -2.898 -0.567 -1.139", "run_times": ["ωB97X-D3(BJ) relaxations of a neutral species, with its vibrations, and its single points in four functionals and with spin–orbit coupling, and its ions at that structure, its Hartree–Fock orbitals and its dipole in small fields, in PySCF (17 atoms): 723 s on 8 vCPUs (AMD EPYC).", "ωB97X-D3(BJ) single points of a neutral and its cation, with the neutral's Hartree–Fock orbitals and G0W0 levels, in PySCF (17 atoms): 78 s on 8 vCPUs (Intel Xeon)."]}